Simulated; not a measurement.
{"molecule": "RuMeF", "what": "How fluoro(methyl)ruthenium ionises, takes up an electron and breaks into ions, in the gas", "formula": "CH3FRu", "ligands": {"Me": "methyl"}, "about": "Each species is calculated as one molecule in vacuum, in its lowest form found. Molecules are chosen to fill series, and some have never been made.", "series": ["The ions of MMeF, in the gas", "The ions of RuFX, in the gas", "The ions of RuMeX, in the gas", "The ions of RuMe₂₋ₙFₙ, in the gas", "The ions of RuMeFₙ, in the gas", "Ions by the loss of Me from MMeF, in the gas", "Ions by the loss of X from RuFX, in the gas", "Ions by the loss of Me from RuMeX, in the gas", "Ions by the loss of Me from RuMeFₙ, in the gas", "Ions by the loss of F from MMeF, in the gas", "Ions by the loss of F from RuFX, in the gas", "Ions by the loss of X from RuMeX, in the gas", "Ions by the loss of F from RuMeFₙ, in the gas"], "method": {"program": "PySCF 2.15.1, with density fitting. Our own code converges most of its orbitals, by direct minimisation, moves the atoms, and does some of its sums in a faster order.", "structures": "Relaxed in ωB97X-D3(BJ) and def2-TZVP (def2-SVP on C and H past 12 atoms), with core potentials beyond Kr, and with diffuse s and p functions for an anion. Differences of its forces gave the harmonic vibrations. Hirshfeld's charges and spins rest on spherical, spin-restricted Hartree–Fock atoms in their ground configurations, with fractional fillings.", "search": "A neutral's shapes, conformers and spins were searched with the learned potential OrbMol-v2, and then with DFT. Each ion was relaxed in its likely spins, first in def2-SVP, from the neutral's structure, from forms that the potential proposed and, with up to 8 atoms, from stretched and bent ones. It's the lowest form that any start reached, even if its bonds changed. Other isomers weren't searched for, and may lie lower.", "energies": "Differences of single points on those structures, with all electrons and scalar relativity (X2C), in x2c-TZVPPall with diffuse s, p and d functions (on H, x2c-TZVPall with a diffuse s). Each electronic state is the lowest found in ωB97X-D3(BJ), and the other methods start from it. Open shells are unrestricted, and so is a singlet where that was found to lower it. The main method is ωB97M-V, whose VV10 term is added after convergence, and B2GP-PLYP is a double hybrid. Each species has the spin that is lowest in ωB97M-V, unless all three other functionals put another lower. PBE0, and r²SCAN more so, tend to spread a hole or an extra electron too widely, which makes such ions too stable. An anion counts only if it holds its electron, in ωB97M-V and at its own structure, since the energy of one that doesn't depends on the basis.", "CCSD(T)": "On BHandHLYP's determinant of the same state, in x2c-QZVPPall with diffuse s to f functions (on H, x2c-TZVPPall with diffuse s and p). The empty orbitals are cut to the natural ones with fillings over about 10⁻⁴, and MP2 adds the rest. The valence is correlated, with the outer core of groups 1 to 12 and the filled d shell of groups 13 and 14. It isn't extrapolated to a complete basis.", "shared_terms": "Every method's value includes the same spin–orbit shift, from two-component X2C with Boettger's screening, in a split-valence basis, with 30% exact and 70% non-collinear Slater exchange, whose spin part is scaled where a transition metal's spin would otherwise change. In tests that scaling itself lowered a state by up to 0.14 eV (2% of an ionisation energy), and which states had it isn't recorded. The shift can also miss much of a degenerate level's lowering, which matters most in small radicals of heavy metals. Adiabatic values and thresholds are for 0 K, with the same unscaled zero-point energies. Vertical ones have none. An affinity is positive where the anion lies below the neutral.", "neutrals_whose_search_was_refined_in_PBE0-D3(BJ)_in_dft": ["RuF", "CH3"]}, "checks_against_measurements": ["On 24 measured vertical ionisation energies of transition metals' compounds (d⁰ and d¹⁰ halides and oxides, metallocenes and two carbonyls), ωB97M-V is off by a mean of 0.22 eV (2.3%), which passes the limit of 5% that was set beforehand, as do its trends. It had no case like this one, so this counts as unchecked.", "On 23 measured adiabatic ionisation energies of transition metals' compounds (small oxides, carbonyls, Cp compounds and three monofluorides), ωB97M-V is off by a mean of 0.22 eV (2.9%), which passes the limit of 5% that was set beforehand, as do its trends. It had no case like this one, so this counts as unchecked.", "On 36 measured adiabatic electron affinities of transition metals' compounds (mostly oxides and carbonyls, with only two halides), ωB97M-V is off by a mean of 0.20 eV (9.8%), which passes the limit of 12% that was set beforehand, as do its trends. It had no case like this one, so this counts as unchecked.", "On 14 measured vertical detachment energies (two thirds of them of metal halides' closed-shell anions), ωB97M-V is off by a mean of 0.13 eV (2.7%), but that is too few to judge. It gave no value for 1 more. Its mean signed error is -2.0%, and its largest is 0.22 eV. Its differences between related molecules are 17% off, and 5 of the 5 that are clearly not zero have the right sign. The other methods' mean errors are PBE0-D3(BJ) 11.1% on 14, r²SCAN-D4 15.0% on 14, B2GP-PLYP-D3(BJ) 5.4% on 14, CCSD(T) 1.2% on 14.", "On 16 measured thresholds of dissociative ionisation (of halomethanes, three hydrides and three carbonyls), ωB97M-V is off by a mean of 0.25 eV (2.1%), which passes the limit of 3% that was set beforehand, as do its trends. It had no case like this one, so this counts as unchecked.", "Vertical affinities and the other thresholds have no check of their own."], "check_of_the_search": "120 of these molecules, of up to 25 atoms, were drawn at random and calculated again from other starts, with twice the search. Of 63 main-group ones, 59 kept their ionisation energies and adiabatic affinity within 0.05 eV (about 0.5% of an ionisation energy), and in 1 a value changed by over 0.2 eV or only one search found the ion. Of 57 with a transition metal, 54 kept their ionisation energies and adiabatic affinity within 0.05 eV (about 0.5% of an ionisation energy), and in none a value changed by over 0.2 eV or only one search found the ion.", "check_in_a_second_code": "Psi4 1.11 repeated ωB97M-V's single points for 56 small molecules drawn at random, from its own first guess and with no search for the electronic state. Of 99 adiabatic ionisation energies and affinities, 88 agree within 0.02 eV (about 0.2% of an ionisation energy, or 1% of an affinity), and 9 differ by over 0.1 eV. In 8 of those Psi4's total energies are the higher, as they would be if it stopped in a higher state. The median difference is 0.3 meV. ", "doubts": ["Some of these results are doubtful; see the notes after them."], "ionisation": {"vertical_ionisation_energy": {"eV": {"ωB97M-V": 9.25, "PBE0-D3(BJ)": 9.29, "r²SCAN-D4": 9.18, "B2GP-PLYP-D3(BJ)": 9.47, "CCSD(T)": 9.48}, "agreement": "They agree on its sign, and span 0.30 eV (3% of ωB97M-V's).", "of_which_eV": {"spin–orbit": -0.09}}, "adiabatic_ionisation_energy": {"eV": {"ωB97M-V": 8.41, "PBE0-D3(BJ)": 8.39, "r²SCAN-D4": 8.25, "B2GP-PLYP-D3(BJ)": 8.5, "CCSD(T)": 8.54}, "agreement": "They agree on its sign, and span 0.29 eV (3% of ωB97M-V's).", "of_which_eV": {"zero-point": 0.03, "spin–orbit": 0.01}}, "the_ion's_relaxation_from_the_neutral's_structure_in_ωB97M-V_eV": -0.97, "the_orbital_that_is_emptied_in_ωB97M-V": {"percent_on": {"C 2p": 42, "Ru 5s": 30, "Ru 4d": 20, "beyond the free atoms' filled and partly filled shells": 5}, "rms_radius_Å": 1.6, "without_that_electron_it_is_a": "quartet"}}, "attachment": {"vertical_electron_affinity": {"eV": {"ωB97M-V": 1.73, "PBE0-D3(BJ)": 1.54, "r²SCAN-D4": 1.59, "B2GP-PLYP-D3(BJ)": 1.73, "CCSD(T)": 1.74}, "agreement": "They agree on its sign, and span 0.20 eV (12% of ωB97M-V's).", "of_which_eV": {"spin–orbit": 0.01}}, "adiabatic_electron_affinity": {"eV": {"ωB97M-V": 1.86, "PBE0-D3(BJ)": 1.63, "r²SCAN-D4": 1.67, "B2GP-PLYP-D3(BJ)": 1.84, "CCSD(T)": 1.84}, "agreement": "They agree on its sign, and span 0.23 eV (12% of ωB97M-V's).", "of_which_eV": {"zero-point": 0.03, "spin–orbit": 0.01}}, "anion's_vertical_detachment_energy": {"eV": {"ωB97M-V": 1.9, "PBE0-D3(BJ)": 1.7, "r²SCAN-D4": 1.74, "B2GP-PLYP-D3(BJ)": 1.88, "CCSD(T)": 1.88}, "agreement": "They agree on its sign, and span 0.20 eV (11% of ωB97M-V's).", "of_which_eV": {"spin–orbit": 0.01}}, "the_ion's_relaxation_from_the_neutral's_structure_in_ωB97M-V_eV": -0.09, "the_extra_electron's_orbital_in_the_relaxed_anion_in_ωB97M-V": {"percent_on": {"Ru 5s": 48, "Ru 4d": 42, "C 2p": 7}, "rms_radius_Å": 1.8, "without_that_electron_it_is_a": "quintet"}}, "breaking": {"a_threshold_is": "The least energy that an electron has to bring, for two parts at rest in their lowest forms. An ion can appear later than that, since no barrier or rate of breaking is calculated, and attachment happens only at the molecule's resonances, which aren't calculated either. A negative threshold means that the step gives out energy. To break a bond into neutrals or an ion pair, an electron usually has to excite the molecule first, which can take several eV more than the energy given. Only the breaks that are listed were calculated, and another, such as one within a ligand or the loss of H2 or HX, may need less.", "breaks": [{"parts": [{"species": "RuF", "name": "ruthenium monofluoride", "spins": {"RuF": "quartet", "RuF⁺": "quintet", "RuF⁻": "quintet"}, "in_ωB97M-V_eV": {"adiabatic ionisation energy": 8.32, "adiabatic electron affinity": 1.13}}, {"species": "CH3", "name": "methyl radical", "spins": {"CH3": "doublet", "CH3⁺": "singlet", "CH3⁻": "singlet"}, "in_ωB97M-V_eV": {"adiabatic ionisation energy": 9.74, "adiabatic electron affinity": 0.05}}], "thresholds": [{"bond dissociation energy at 0 K": "RuMeF → RuF + CH3", "eV": {"ωB97M-V": 2.34, "PBE0-D3(BJ)": 2.52, "r²SCAN-D4": 2.55, "B2GP-PLYP-D3(BJ)": 2.47, "CCSD(T)": 2.65}, "agreement": "They agree on its sign, and span 0.31 eV (13% of ωB97M-V's).", "of_which_eV": {"zero-point": -0.13, "spin–orbit": -0.17}}, {"dissociative ionisation": "e⁻ + RuMeF → RuF⁺ + CH3 + 2 e⁻", "eV": {"ωB97M-V": 10.65, "PBE0-D3(BJ)": 10.74, "r²SCAN-D4": 10.71, "B2GP-PLYP-D3(BJ)": 10.68, "CCSD(T)": 10.79}, "agreement": "They agree on its sign, and span 0.14 eV (1% of ωB97M-V's).", "of_which_eV": {"zero-point": -0.12, "spin–orbit": -0.01}, "dissociation_energy_of_RuMeF⁺_into_these_in_ωB97M-V_eV": 2.24}, {"dissociative ionisation": "e⁻ + RuMeF → RuF + CH3⁺ + 2 e⁻", "eV": {"ωB97M-V": 12.07, "PBE0-D3(BJ)": 12.52, "r²SCAN-D4": 12.7, "B2GP-PLYP-D3(BJ)": 12.25, "CCSD(T)": 12.46}, "agreement": "They agree on its sign, and span 0.63 eV (5% of ωB97M-V's).", "of_which_eV": {"zero-point": -0.08, "spin–orbit": -0.17}, "dissociation_energy_of_RuMeF⁺_into_these_in_ωB97M-V_eV": 3.66}, {"dissociative attachment": "e⁻ + RuMeF → RuF⁻ + CH3", "eV": {"ωB97M-V": 1.21, "PBE0-D3(BJ)": 1.28, "r²SCAN-D4": 1.1, "B2GP-PLYP-D3(BJ)": 1.15, "CCSD(T)": 1.08}, "agreement": "They agree on its sign, and span 0.20 eV (17% of ωB97M-V's).", "of_which_eV": {"zero-point": -0.13, "spin–orbit": -0.01}, "dissociation_energy_of_RuMeF⁻_into_these_in_ωB97M-V_eV": 3.07}, {"dissociative attachment": "e⁻ + RuMeF → RuF + CH3⁻", "eV": {"ωB97M-V": 2.28, "PBE0-D3(BJ)": 2.6, "r²SCAN-D4": 2.68, "B2GP-PLYP-D3(BJ)": 2.52, "CCSD(T)": 2.6}, "agreement": "They agree on its sign, and span 0.40 eV (18% of ωB97M-V's).", "of_which_eV": {"zero-point": -0.16, "spin–orbit": -0.17}, "dissociation_energy_of_RuMeF⁻_into_these_in_ωB97M-V_eV": 4.14}, {"ion pair": "e⁻ + RuMeF → RuF⁺ + CH3⁻ + e⁻", "eV": {"ωB97M-V": 10.6, "PBE0-D3(BJ)": 10.81, "r²SCAN-D4": 10.84, "B2GP-PLYP-D3(BJ)": 10.73, "CCSD(T)": 10.73}, "agreement": "They agree on its sign, and span 0.24 eV (2% of ωB97M-V's).", "of_which_eV": {"zero-point": -0.15, "spin–orbit": -0.01}}]}, {"parts": [{"species": "RuMe", "name": "methylruthenium", "spins": {"RuMe": "quartet", "RuMe⁺": "quintet", "RuMe⁻": "triplet"}, "in_ωB97M-V_eV": {"adiabatic ionisation energy": 7.51, "adiabatic electron affinity": 0.7}}, {"species": "F", "name": "fluorine atom", "spins": {"F": "doublet", "F⁺": "triplet", "F⁻": "singlet"}, "in_ωB97M-V_eV": {"adiabatic ionisation energy": 17.43, "adiabatic electron affinity": 3.34}}], "thresholds": [{"bond dissociation energy at 0 K": "RuMeF → RuMe + F", "eV": {"ωB97M-V": 4.54, "PBE0-D3(BJ)": 4.49, "r²SCAN-D4": 4.7, "B2GP-PLYP-D3(BJ)": 4.52, "CCSD(T)": 4.68}, "agreement": "They agree on its sign, and span 0.21 eV (5% of ωB97M-V's).", "of_which_eV": {"zero-point": -0.05, "spin–orbit": 0.0}}, {"dissociative ionisation": "e⁻ + RuMeF → RuMe⁺ + F + 2 e⁻", "eV": {"ωB97M-V": 12.05, "PBE0-D3(BJ)": 11.95, "r²SCAN-D4": 12.16, "B2GP-PLYP-D3(BJ)": 11.96, "CCSD(T)": 12.1}, "agreement": "They agree on its sign, and span 0.21 eV (2% of ωB97M-V's).", "of_which_eV": {"zero-point": -0.05, "spin–orbit": -0.01}, "dissociation_energy_of_RuMeF⁺_into_these_in_ωB97M-V_eV": 3.64}, {"dissociative ionisation": "e⁻ + RuMeF → RuMe + F⁺ + 2 e⁻", "eV": {"ωB97M-V": 21.97, "PBE0-D3(BJ)": 21.92, "r²SCAN-D4": 22.23, "B2GP-PLYP-D3(BJ)": 21.89, "CCSD(T)": 22.01}, "agreement": "They agree on its sign, and span 0.34 eV (2% of ωB97M-V's).", "of_which_eV": {"zero-point": -0.05, "spin–orbit": 0.0}, "dissociation_energy_of_RuMeF⁺_into_these_in_ωB97M-V_eV": 13.56}, {"dissociative attachment": "e⁻ + RuMeF → RuMe⁻ + F", "eV": {"ωB97M-V": 3.85, "PBE0-D3(BJ)": 3.85, "r²SCAN-D4": 3.93, "B2GP-PLYP-D3(BJ)": 3.93, "CCSD(T)": 3.85}, "agreement": "They agree on its sign, and span 0.08 eV (2% of ωB97M-V's).", "of_which_eV": {"zero-point": -0.07, "spin–orbit": -0.01}, "dissociation_energy_of_RuMeF⁻_into_these_in_ωB97M-V_eV": 5.71}, {"dissociative attachment": "e⁻ + RuMeF → RuMe + F⁻", "eV": {"ωB97M-V": 1.21, "PBE0-D3(BJ)": 1.27, "r²SCAN-D4": 1.42, "B2GP-PLYP-D3(BJ)": 1.17, "CCSD(T)": 1.34}, "agreement": "They agree on its sign, and span 0.25 eV (21% of ωB97M-V's).", "of_which_eV": {"zero-point": -0.05, "spin–orbit": 0.0}, "dissociation_energy_of_RuMeF⁻_into_these_in_ωB97M-V_eV": 3.07}, {"ion pair": "e⁻ + RuMeF → RuMe⁺ + F⁻ + e⁻", "eV": {"ωB97M-V": 8.71, "PBE0-D3(BJ)": 8.73, "r²SCAN-D4": 8.88, "B2GP-PLYP-D3(BJ)": 8.61, "CCSD(T)": 8.76}, "agreement": "They agree on its sign, and span 0.27 eV (3% of ωB97M-V's).", "of_which_eV": {"zero-point": -0.05, "spin–orbit": 0.0}}]}], "notes": ["In ωB97M-V the lowest dissociative ionisation here is e⁻ + RuMeF → RuF⁺ + CH3 + 2 e⁻, at 10.65 eV. It's the lowest in the other methods too.", "In ωB97M-V the lowest dissociative attachment here is e⁻ + RuMeF → RuF⁻ + CH3, at 1.21 eV. It's the lowest in the other methods too."]}, "structures": [{"species": "RuMeF", "spin": "quintet", "⟨S²⟩_in_ωB97M-V": 6.01, "spins_relaxed": ["singlet", "triplet", "quintet"], "electronic_energies_of_other_low_spins_over_this_one_eV": {"triplet": {"ωB97M-V": 0.28, "PBE0-D3(BJ)": 0.4, "r²SCAN-D4": 0.37, "B2GP-PLYP-D3(BJ)": 0.4}}, "starts_relaxed": {"by the learned potential": 58, "by DFT": 15}, "in_ωB97X-D3(BJ)": {"parts": [{"part": "Ru", "count": 1, "Hirshfeld_charge_e": 0.6, "Hirshfeld_spin": 3.62}, {"part": "Me", "count": 1, "distances_Å": {"Ru–C": 2.075}, "Hirshfeld_charge_e": -0.24, "Hirshfeld_spin": 0.17}, {"part": "F", "count": 1, "distances_Å": {"Ru–F": 1.916}, "Hirshfeld_charge_e": -0.37, "Hirshfeld_spin": 0.2}], "angles_degrees": {"C–Ru–F": [165]}, "zero_point_energy_eV": 0.973, "harmonic_wavenumbers_cm⁻¹": "29 72 534 561 570 596 1217 1439 1439 3026 3102 3108", "atoms_Å": "Ru 0.000 0.000 0.000; C -0.538 0.860 -1.811; H -1.546 1.288 -1.766; H -0.525 0.116 -2.616; H 0.154 1.665 -2.089; F 0.569 -1.200 1.381"}}, {"species": "RuMeF⁺", "spin": "quartet", "⟨S²⟩_in_ωB97M-V": 3.77, "spins_relaxed": ["doublet", "quartet", "sextet"], "starts_relaxed": {"by the learned potential": 54, "by DFT": 13}, "in_ωB97X-D3(BJ)": {"parts": [{"part": "Ru", "count": 1, "Hirshfeld_charge_e": 1.0, "Hirshfeld_spin": 2.71}, {"part": "Me", "count": 1, "distances_Å": {"Ru–C": 1.981}, "Hirshfeld_charge_e": 0.16, "Hirshfeld_spin": 0.02}, {"part": "F", "count": 1, "distances_Å": {"Ru–F": 1.797}, "Hirshfeld_charge_e": -0.16, "Hirshfeld_spin": 0.27}], "angles_degrees": {"C–Ru–F": [106]}, "zero_point_energy_eV": 1.0, "harmonic_wavenumbers_cm⁻¹": "67 146 562 612 682 723 1260 1387 1412 3003 3103 3172", "atoms_Å": "Ru 0.000 0.000 0.000; C -0.136 1.369 -1.425; H 0.788 1.399 -2.006; H -0.310 2.312 -0.890; H -0.991 1.053 -2.038; F 1.629 -0.736 -0.178"}}, {"species": "RuMeF⁻", "spin": "quartet", "⟨S²⟩_in_ωB97M-V": 3.77, "spins_relaxed": ["doublet", "quartet", "sextet"], "starts_relaxed": {"by the learned potential": 54, "by DFT": 12}, "in_ωB97X-D3(BJ)": {"parts": [{"part": "Ru", "count": 1, "Hirshfeld_charge_e": -0.07, "Hirshfeld_spin": 2.82}, {"part": "Me", "count": 1, "distances_Å": {"Ru–C": 2.121}, "Hirshfeld_charge_e": -0.45, "Hirshfeld_spin": 0.07}, {"part": "F", "count": 1, "distances_Å": {"Ru–F": 1.995}, "Hirshfeld_charge_e": -0.48, "Hirshfeld_spin": 0.11}], "angles_degrees": {"C–Ru–F": [178]}, "zero_point_energy_eV": 0.942, "harmonic_wavenumbers_cm⁻¹": "73i 96 462 500 505 512 1133 1442 1445 2995 3055 3057", "atoms_Å": "Ru 0.000 0.000 0.000; C -0.962 0.911 -1.655; H -1.965 1.272 -1.386; H -1.077 0.206 -2.491; H -0.391 1.773 -2.028; F 0.845 -0.881 1.578"}}], "notes_on_the_results": {"doubts": ["ωB97M-V is 0.39 eV from CCSD(T) for e⁻ + RuMeF → RuF + CH3⁺ + 2 e⁻, so the main value is unsure.", "RuMeF⁻ keeps 1 imaginary mode, of up to 73i cm⁻¹, which pushing the atoms that way didn't remove.", "The triplet of RuMe⁺ lies too close to its quintet to be sure of its spin.", "In ωB97M-V, RuMe⁻ is a mixture of spins (⟨S²⟩ is 2.24, against 2.00 for a pure triplet), and no energy is corrected for that.", "In the reference determinant of CCSD(T), RuMeF⁺ at the neutral's structure is a mixture of spins (⟨S²⟩ is 4.14, against 3.75 for a pure quartet), which makes CCSD(T) and B2GP-PLYP-D3(BJ) less sure."]}, "run_times": ["search over shapes, conformers and spins, with the learned potential OrbMol-v2, 2 runs (5 to 6 atoms): 15 to 25 s each on 4 vCPUs (AMD EPYC).", "ωB97X-D3(BJ) relaxations of a neutral species, with its vibrations, and its single points in four functionals and with spin–orbit coupling, and its ions at that structure, its Hartree–Fock orbitals and its dipole in small fields, in PySCF, 5 runs (1 to 6 atoms): 14 to 644 s each on 4 vCPUs (AMD EPYC, Intel Xeon).", "CCSD(T) in a quadruple-zeta basis, in PySCF, 12 runs (2 to 6 atoms): 40 to 521 s each on 8 vCPUs (AMD EPYC, Intel Xeon).", "search over the ions' shapes, conformers and spins, with the learned potential OrbMol-v2, 3 runs (4 to 6 atoms): 18 to 38 s each on 4 vCPUs (AMD EPYC).", "ωB97X-D3(BJ) relaxations of a cation, with its vibrations, and its single points in four functionals and with spin–orbit coupling, in PySCF, 5 runs (1 to 6 atoms): 10 to 514 s each on 4 vCPUs (AMD EPYC, Intel Xeon).", "ωB97X-D3(BJ) relaxations of an anion, with its vibrations, and its single points in four functionals and with spin–orbit coupling, in PySCF, 5 runs (1 to 6 atoms): 13 to 591 s each on 4 vCPUs (AMD EPYC, Intel Xeon).", "CCSD(T) in a quadruple-zeta basis, in PySCF, 6 runs (1 to 4 atoms): 7 to 14 s each on 4 vCPUs (AMD EPYC)."]}